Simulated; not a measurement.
{"formula": "MoCr", "space_group": "Pm-3m", "property": "magnetic ground state among collinear orders", "method": {"name": "r²SCAN", "program": "dft", "known_error": "On metals of V to Ni other than oxides and halides in our tests, it told rightly whether a magnet has a net moment or is an antiferromagnet in 82 of 96, made strong magnets' net moments 14% too large on average, and gave moments to 13 of 22 that have no magnetic order. Its competing phases and elements may have used any of our builds. Put on one zero, their energies agreed within 0.13 meV per atom in nine of ten, but about one magnetic run in fifty ended in another state."}, "notes": ["The moments are spins alone, and a site's is that within a sphere whose radius is about 0.4 of its atom's shortest bond.", "Moments that are too large can reverse the polarisation's sign, as they do in iron.", "r²SCAN puts the magnetic metals Cr, Fe and Co too low in energy beside many of their compounds, so one that has been made can seem unstable, most of all where that element is among its competing phases.", "In our tests r²SCAN made most magnetic metals' net moments too large, a few by over half. A weak moment can be several times too large, and even a large one may not be real."], "caution": "Some of these results are doubtful; see the notes after them.", "values": {"magnetic_order": "ferrimagnetic", "kind_of_order_is_decided_in_this_method": true, "net_moment_μB_per_formula_unit": 0.21, "magnetisation_T": 0.091, "site_moments_μB": {"Mo": -0.51, "Cr": 0.82}, "spin_polarisation_at_fermi_level_percent": -12, "list_of_orders": [{"order": "the ground state's order (spins opposed in all of the Cr–Mo pairs at 2.61 Å)", "energy_meV_per_magnetic_atom": 0}, {"order": "no moments", "energy_meV_per_magnetic_atom": 6.5}]}, "structure": {"cell": {"a": 3.012}, "sites": [["Mo", "1a", 0, 0, 0], ["Cr", "1b", 0.5, 0.5, 0.5]], "relaxed_in": "r²SCAN", "starting_structure": "a calculated one from the Alexandria database"}, "ground_state": {"method": "r²SCAN", "program": "dft", "energy_above_hull_meV_per_atom": 177}, "notes_on_the_results": {"notes": ["By their coarse meshes of k-points, the list's energies can be several meV off.", "The polarisation is averaged over about 0.1 eV, and is negative since it favours the minority spin.", "Another structure of this formula, one from the Materials Project in space group Cmmm, lies 50 meV per atom below the crystal.", "Spins are opposed in all of the Cr–Mo pairs at 2.61 Å and in none of the Cr–Cr pairs at 3.01 Å. DFT often gives a metal weak moments that the real one lacks, so this one's may not be real.", "This is the lowest state found from 15 collinear starts. The list's distances and energies, per Mo or Cr atom, are from rougher runs with fewer k-points, on the structure relaxed from parallel spins. Some spins of a parallel start turned over by themselves, so there is no relaxed parallel state to compare with."]}}